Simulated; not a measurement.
{"formula": "NaW2O2Br6", "space_group": "Imm2", "property": "magnetic ground state among collinear orders", "method": {"name": "r²SCAN+U+rVV10 (U = 3 eV on W)", "program": "dft", "known_error": "On oxides and halides with a U in our tests, it told rightly whether a magnet has a net moment or is an antiferromagnet in 158 of 184, missed measured ordered moments by 0.3 μB on average, and gave an order to 10 of 11 that really have none. Its competing phases and elements may have used one too. Put on one zero, their energies agreed within 0.13 meV per atom in nine of ten, but about one magnetic run in fifty ended in another state."}, "notes": ["The moments are spins alone, and a site's is that within a sphere whose radius is about 0.4 of its atom's shortest bond. That holds only a third to three quarters of a 4d or 5d ion's spin.", "A label such as W1 counts that element's sites, in the structure's order.", "The values with spin–orbit coupling rest on a further run, with no atom moved and the spins started along c. All the others leave it out.", "The magnetic orders were compared without spin–orbit coupling, which is strong on W, and can change which is lowest.", "A U can give moments to a compound with one d electron that really has none, as it does the metal SrVO₃, and VO₂, whose ions really pair.", "With a U, an order of the d orbitals can distort a crystal far more than it really does."], "caution": "Some of these results are doubtful; see the notes after them.", "structure": {"cell": {"a": 3.779, "b": 12.744, "c": 11.083}, "sites": [["Na", "2a", 0, 0, 0], ["W", "2b", 0, 0.5, 0.1702], ["W", "2b", 0, 0.5, 0.8204], ["O", "2a", 0, 0, 0.3241], ["O", "2a", 0, 0, 0.6606], ["Br", "4d", 0, 0.3594, 0.995], ["Br", "4d", 0, 0.3601, 0.6588], ["Br", "4d", 0, 0.3616, 0.3313]], "relaxed_in": "r²SCAN+U+rVV10 (U = 3 eV on W)", "starting_structure": "a calculated one from the Materials Project"}, "values": {"magnetic_order": "antiferromagnetic", "kind_of_order_is_decided_in_this_method": true, "net_moment_μB_per_formula_unit": 0.0, "site_moments_μB": {"W1": [0.65, -0.65], "W2": [0.69, -0.69], "O1": [0.16, -0.16], "O2": [0.11, -0.11]}, "with_spin_orbit": {"sizes_of_spin_moments_μB": {"W": 0.65, "O": 0.14}}, "without_it_on_the_same_k_points": {"sizes_of_spin_moments_μB": {"W": 0.67, "O": 0.14}}, "list_of_orders": [{"order": "spins opposed in none of the W1–W1 pairs at 3.78 Å, none of the W2–W2 pairs at 3.78 Å, all of the W1–W2 pairs at 3.80 Å and none at 6.89 Å", "energy_meV_per_magnetic_atom": -1.8}, {"order": "spins opposed in none of the W1–W1 pairs at 3.78 Å, none of the W2–W2 pairs at 3.78 Å, all of the W1–W2 pairs at 3.80 Å and all at 6.89 Å", "energy_meV_per_magnetic_atom": 0}, {"order": "the ground state's order (spins opposed in none of the W1–W1 pairs at 3.78 Å, none of the W2–W2 pairs at 3.78 Å, none of the W1–W2 pairs at 3.80 Å and half at 6.89 Å)", "energy_meV_per_magnetic_atom": 2.3}, {"order": "spins opposed in all of the W1–W1 pairs at 3.78 Å, all of the W2–W2 pairs at 3.78 Å, all of the W1–W2 pairs at 3.80 Å and half at 6.89 Å (0.5 μB on W)", "energy_meV_per_magnetic_atom": 197}]}, "ground_state": {"method": "r²SCAN+U+rVV10", "program": "dft", "energy_above_hull_meV_per_atom": 16}, "notes_on_the_results": {"notes": ["By their coarse meshes of k-points, the list's energies can be several meV off.", "The crystal's relaxation began in space group Immm with 11 atoms in the primitive cell, and didn't keep that symmetry.", "Spins are parallel out to 5.41 Å, and opposed in half of the W1–W2 pairs at 6.85 Å and in all at 7.21 Å. The spins form (0 1 −1) layers 2.9 to 5.4 Å apart, two up and two down. The pairs that O bridges at over 140° are W–O–W at 3.78 Å (174 to 178°), all parallel.", "This is the lowest state found from 18 collinear starts. The list's distances and energies, per W, are from rougher runs with fewer k-points, on the structure relaxed from parallel spins. With the two compared states relaxed and with the full k-points, this state lies 4.6 meV per W below the state that parallel spins led to. The order that is lowest in the list ends 4.5 meV per W above this one. Some spins of a parallel start turned over by themselves, so there is no relaxed parallel state to compare with. The list leaves out further states, from +3.2 up.", "The electrons with a U may settle in several states, and this is the lowest that a search found in this cell. The orbitals with a U have less symmetry than the starting structure, and the atoms were free to follow. A run that starts from free atoms' orbitals, with high parallel spins, ends instead in another metallic state. That lies 12 meV per atom above the lowest state that a search of the orbitals finds, with both on a starting guess that a learned potential had relaxed and DFT hadn't.", "The ground state's Fermi level lies about 0.8 eV above a gap of about 0.6 eV, with 2 electrons between them for every 22 atoms.", "A U works against bonds between atoms of Mo or W, and favours moments in their place. In our tests the U stretched the Mo–Mo pairs of four halides 0.6 to 0.7 Å beyond their measured lengths, which r²SCAN alone missed by 0.2 to 0.3. It stretched two other crystals' by 0.2, and left several as they were. In this crystal, atoms of Mo or W have moments, and their polyhedra share edges or faces. Not all such neighbours really bond. But if these do, their moments, their couplings and the gap may be false, and a form with shorter bonds may be more stable. An oxide may also seem much more stable than it is: of 36 with such moments, the U lowered the energy above the hull in 28, and by over 100 meV per atom in 11.", "The crystal comes out as a metal with its U, which suits insulators: a U favours moments, and an order of charges or orbitals that would open a gap can be missed."]}}